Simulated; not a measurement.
{"formula": "LaSc5", "space_group": "R32", "property": "magnetic ordering temperature, exchange couplings and magnons", "method": {"name": "r²SCAN linear response, with a classical Monte Carlo", "program": "The DFT code and UppASD 6.0.2"}, "notes": ["The spins are turned slightly, with all the electrons free to relax, and the energy is mapped on E = −Σ J e·e over pairs of unit vectors, so a positive J favours parallel spins.", "The model leaves out anisotropy, which can hold a collinear order against a small gain.", "The Curie–Weiss temperature is much rougher than an ordering temperature, and can have the wrong sign where couplings compete.", "A coupling's neighbours are the number of such pairs that an atom of its first site has, on average.", "An element's sites are numbered as they come in the structure."], "caution": "Some of these results are doubtful; see the notes after them.", "values": {"curie_temperature_K": null, "mean_field_temperature_K": null, "curie_weiss_temperature_K": 31, "model_keeps_the_order": false, "magnon_bandwidth_meV": null, "mean_spins_with_what_they_induce_μB": {"Sc1": 0.19, "Sc2": 0.3}, "chief_couplings": [{"pair": "Sc1–Sc2", "distance_Å": 3.28, "neighbours": 3, "J_meV": 0.57}, {"pair": "Sc1–Sc2", "distance_Å": 3.34, "neighbours": 3, "J_meV": 0.54}, {"pair": "Sc1–Sc2", "distance_Å": 5.87, "neighbours": 3, "J_meV": 0.35}, {"pair": "Sc1–Sc2", "distance_Å": 5.87, "neighbours": 3, "J_meV": -0.2}, {"pair": "Sc1–Sc2", "distance_Å": 8.21, "neighbours": 3, "J_meV": 0.85}, {"pair": "Sc2–Sc2", "distance_Å": 3.3, "neighbours": 2, "J_meV": 2.76}, {"pair": "Sc2–Sc2", "distance_Å": 3.44, "neighbours": 4, "J_meV": 1.05}, {"pair": "Sc1–Sc1", "distance_Å": 3.39, "neighbours": 3, "J_meV": 0.73}]}, "structure": {"cell": {"a": 5.874, "c": 16.057}, "sites": [["La", "3a", 0, 0, 0], ["Sc", "6c", 0, 0, 0.3294], ["Sc", "9e", 0.6759, 0, 0.5]], "relaxed_in": "r²SCAN", "starting_structure": "a calculated one from the Alexandria database"}, "ground_state": {"method": "r²SCAN", "program": "dft", "energy_above_hull_meV_per_atom": 75, "magnetic_order": "ferromagnetic", "kind_of_order_is_decided_in_this_method": false}, "notes_on_the_results": {"notes": ["No d or f shell in it has a moment of over 0.25 μB, so the model takes the atoms with the largest moments for its spins. Such moments needn't act as rigid spins, so its temperatures may be far off.", "In this calculation it is a metal.", "All of one atom's couplings add up to: Sc1 +5.41, Sc2 +9.34 meV. The model fades them out between 12 and 24 Å, and each sum is of the faded ones, though the chief couplings are given whole. Couplings that aren't listed change these sums markedly.", "Cooled in UppASD, the model ends in a spiral or canted state, 0.12 meV per spin below this order. That gain is 2.9% of the cooled state's energy. In that state the Sc1–Sc2 pairs at 3.34 Å that are parallel in this order have a mean cosine of −0.22, and the Sc2–Sc2 pairs at 3.44 Å that are parallel in this order have a mean cosine of +0.30.", "In a classical Monte Carlo (UppASD) the cooled state orders at 16 K, against 35 K in mean field. Since that state isn't the collinear order that was calculated, neither of its temperatures is given as a value. Couplings from small turns may not hold so far from the calculated order, so they suggest only that turning some spins would lower it. Moments this small change their size as they turn, which the model leaves out, so the temperatures may be wrong by a factor of two or more.", "The response is on a k-mesh of 675 points, with a smearing of 0.1 eV.", "A metal's distant couplings converge slowly. In our test on 142 metals of up to 16 atoms, by the force theorem, a k-mesh 1.5 times as fine, with the couplings faded out by 36 Å, changed the mean-field temperature by a median 1%. It changed those stiffnesses and magnon speeds that we would give as values by a median 3%, and one in ten by over 14%, and it reversed the order's stability against small turns in 9 of the metals.", "The remaining notes are on the crystal's structure and ground state.", "Another structure of this formula, one from Alexandria in space group Cm, lies 8 meV per atom below the crystal.", "The magnetic order is undecided, since the lowest states are too close to rank with confidence. DFT often gives a metal weak moments that the real one lacks, so this one's may not be real."]}, "run_times": {"this_property": ["r²SCAN single point (6 atoms, 98 k-points, spin-polarised, light settings): 10 s on 4 vCPUs (Intel Xeon).", "r²SCAN single point with exchange couplings (6 atoms, 675 k-points, spin-polarised): 30 min on 60 vCPUs (Intel Xeon).", "UppASD, classical Heisenberg Monte Carlo temperature scan with the model's ground state (5 spins and 4,505 couplings per cell, supercells of some thousands of spins): 23 min on 4 vCPUs (AMD EPYC).", "Together these used 31 vCPU-hours."]}}